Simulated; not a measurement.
{"step": "Al(CH3)* → Al* + CH3*", "face": "CoAl(110)", "about": "Part of a network of reactions for the thermal atomic layer deposition of CoAl on itself. The slab was cut from the crystal at rev-vdW-DF2's lattice (a = 2.839 Å), and is 6.2 Å thick, with its lowest 50% of atoms held and Al and Co outermost. It's the face that NiAl and RhAl have lowest in rev-vdW-DF2, and its surface energy is 5% above that of CoAl's own lowest, (210), at the middle of the film's range of chemical potentials. In rev-vdW-DF2's tests of this slab with Cl, CO and an adatom, a finer k-mesh than the energies' moved an energy of adsorption by up to 0.02 eV (0.8%), a wider cell (where the site was the same) by 0.006 eV (0.3%), and more held layers by 0.04 eV (1.9%), where the percentages are of those energies' mean size. The clean slab has no moment in rev-vdW-DF2, but r²SCAN+rVV10 has a magnetic state that is 41 meV an atom lower, which isn't used.", "method": "Plane-wave PAW DFT in our DFT code. rev-vdW-DF2 made the structures and vibrations, from starts that learned potentials proposed, and r²SCAN+rVV10, optB88-vdW and RPBE are single points on those structures. optB88-vdW is close kin to rev-vdW-DF2, so their agreement shows little, and RPBE has no dispersion, so it binds large fragments too weakly. A star marks what is adsorbed. Each fragment is alone in its cell on a clean face, where a film that grows is crowded and rough. Energies are electronic, with no zero-point energy unless they say so. The slab is Al32Co32, with its lowest 32 atoms held, in a cell of 0.91 nm² by 22.5 Å, with a dipole correction. Its k-mesh is 2×2 shifted for structures and 3×3 shifted for energies, which are extrapolated from a Gaussian smearing of 0.2 eV. Each energy had a search for lower electronic states. rev-vdW-DF2's also tested for a magnet, and the other methods have spin only where it found one. Wavenumbers are with the slab held still, so by the reduced mass the stretch of a bond to one of its atoms is too low, by up to about half where that atom is much the lighter. Reactants and products are each at their lowest found, and apart, from runs that aren't among those timed here. Atoms count as bonded within 1.22 times the sum of their covalent radii plus 0.1 Å, and hollows of different stacking aren't told apart.", "search": "The learned potential PET-MAD began 18 scans and 40 guesses with the bonds half made, and refined the lowest, which it also tried at 24 other places. Another learned potential climbed from 32 copies of the lowest tops. DFT tried 2 of the lowest paths, and a lower one may exist. Moves between sites and conformers are taken to be faster than the step. One calculator jumped between all these structures, which is the likely cause of any warning on its trajectory's energy.", "known_errors": ["Against 15 barriers of small molecules on Ru, Rh, Ir and NiAl, derived from measurements (three are those of functionals that match molecular beams, one of them RPBE), the mean absolute error was 0.41 eV (46% of the mean size) in rev-vdW-DF2, 0.50 (55%) in r²SCAN+rVV10, 0.35 (39%) in optB88-vdW and 0.16 (18%) in RPBE. On average rev-vdW-DF2 put the 7 from the gas 0.56 eV (77%) too low, the 5 splittings on the surface 0.29 eV (31%) too low and the 3 recombinations 0.28 eV (22%) too high. In rev-vdW-DF2, 29 differences between them of over 0.2 eV (0.87 on average) were 58% off, and 86% had the right sign. So rev-vdW-DF2 missed our pass mark (0.2 eV and 25%, with differences under 50% off and 85% right in sign). RPBE met it. Trends between faces are barely tested. No measured case had a halogen, a precursor or a large ligand, or was on Mo or a silicide.", "In all 26 whole reactions that were checked against tabulated enthalpies (of metal halides, carbonyls and RuO₄), all four methods put the way from the gaseous precursor to the film too far uphill, by a mean 1.6 to 1.9 eV a molecule (47% to 57% of the mean size). Their spread doesn't show this error, and how it's shared among the steps is unknown.", "A random 162 steps were searched again on PET-MAD alone, about three times as hard and from another seed. In rev-vdW-DF2 its top was over 0.1 eV lower (about 14% of a typical barrier) in 24, and that much higher in 11. Only 10 of the lower ones were converged saddles that lead to the products, and those were at most 0.5 eV lower.", "As a test of the program alone, VASP made r²SCAN+rVV10 single points on the same structures for 1099 steps of smaller fragments without spin. Its barriers differed from our DFT code's by a mean 0.004 eV (0.6% of their mean size), and by at most 0.03."], "outcome": "The top is a saddle that was converged on DFT's forces, with a negative curvature along its mode. DFT relaxations from its two sides gave the structures before and after it. Those could stop at 0.05 eV/Å, so either may be a shelf and no true minimum.", "top_above_the_reactants_eV": {"rev-vdW-DF2": 1.29, "r²SCAN+rVV10": 1.38, "optB88-vdW": 1.37, "RPBE": 1.66, "range": "0.37 eV, 26% of their mean size (0.09 eV without RPBE)"}, "reaction_energy_eV": {"rev-vdW-DF2": 0.53, "r²SCAN+rVV10": 0.5, "optB88-vdW": 0.64, "RPBE": 0.96, "range": "0.46 eV, 70% of their mean size (0.14 eV without RPBE)", "signs": "agree"}, "rates": {"about": "By transition-state theory, at kT/h over the highest in free energy of the top and the two sides, with no tunnelling, diffusion or count of equivalent paths. Where two fragments meet, a constant is per site, and is to be multiplied by both coverages. The adsorbate's atoms vibrate harmonically on a rigid slab, with imaginary modes and those under 50 cm⁻¹ raised to that, which understates the entropy of what is loosely bound.", "°C": [200, 300, 400], "forward": {"rev-vdW-DF2_zero_point_change_to_the_top_eV": -0.05, "rev-vdW-DF2_prefactor_over_the_top_at_300_°C_per_s": "4.2e+11", "log10_rate_constant_per_s": {"rev-vdW-DF2": [-1.5, 0.8, 2.4], "r²SCAN+rVV10": [-2.5, 0.0, 1.7], "optB88-vdW": [-2.4, 0.1, 1.8], "RPBE": [-5.5, -2.5, -0.4], "range": [4.0, 3.3, 2.8], "range_without_RPBE": [1.0, 0.8, 0.7]}}, "backward": {"rev-vdW-DF2_zero_point_change_to_the_top_eV": -0.02, "rev-vdW-DF2_prefactor_over_the_top_at_300_°C_per_s": "1.2e+13", "log10_rate_constant_per_s": {"rev-vdW-DF2": [5.1, 6.6, 7.6], "r²SCAN+rVV10": [3.8, 5.5, 6.6], "optB88-vdW": [5.5, 6.9, 7.8], "RPBE": [5.8, 7.1, 8.0], "range": [2.0, 1.6, 1.4], "range_without_RPBE": [1.7, 1.4, 1.2]}}}, "in_rev-vdW-DF2": {"apart": {"Al(CH3)*": "Al to 2 Al and 2 Co", "Al*": "Al to 2 Al and 2 Co", "CH3*": "C to 1 Al and 2 Co"}, "along_the_path": {"before": {"eV_against_the_top_on_the_structures_mesh": -1.34, "parting_Al1–C2_Å": 1.96, "bonded": "Al to 2 Al and 2 Co"}, "top": {"eV_against_the_top_on_the_structures_mesh": 0.0, "parting_Al1–C2_Å": 2.38, "bonded": "Al to 2 Al and 2 Co; C to 1 Co"}, "after": {"eV_against_the_top_on_the_structures_mesh": -0.27, "parting_Al1–C2_Å": 3.12, "bonded": "Al to 2 Al and 2 Co; C to 2 Co; H to 1 Co"}}, "at_the_top": {"bonds_to_the_slab_Å": {"Al1–Co(s)": [2.29, 2.36], "Al1–Al(s)": [2.76, 2.76], "C2–Co(s)": [2.12]}, "own_bonds_Å": {"Al1–C2": 2.38, "C2–H3": 1.11, "C2–H4": 1.11, "C2–H5": 1.14}, "bader_charge_e": 0.43, "bader_charges_e": {"Al1": 0.94, "C2": -0.49, "H3": -0.0, "H4": -0.0, "H5": -0.0}, "work_function_eV": {"clean": 5.0, "with_it": 4.45}, "d_band_centre_of_the_bonded_atoms_when_clean_eV": -0.72, "largest_move_of_a_slab_atom_Å": 0.19, "wavenumbers_cm-1": "174i 108 153 180 228 265 358 535 698 1210 1336 1372 2513 2847 2902", "structure_Å": "Al1 0.00 0.00 1.73; C2 -1.37 -1.94 1.93; H3 -2.01 -1.29 2.56; H4 -0.55 -2.33 2.56; H5 -2.03 -2.86 1.82; Al(s) -1.73 1.15 -0.09; Al(s) 1.66 -1.25 -0.09; Co(s) 0.78 1.11 -0.12; Co(s) -0.91 -1.28 -0.03"}}, "run_times": ["a search for a fragment's poses with the learned potential PET-MAD (69 atoms): 191 s on 16 vCPUs (AMD EPYC).", "a search for a step's saddles with the learned potential PET-MAD (69 atoms): 562 s on 16 vCPUs (AMD EPYC).", "rev-vdW-DF2 search for a saddle and its ends in our DFT code, with the learned potential PET-MAD choosing the steps (69 atoms): 572 s on 16 vCPUs (AMD EPYC).", "rev-vdW-DF2 relaxation of a slab in our DFT code (64 atoms): 17 s on 16 vCPUs (AMD EPYC).", "rev-vdW-DF2 single point on a slab in our DFT code, with a search for lower electronic states, 3 runs (64 to 69 atoms): 11 to 453 s each on 16 vCPUs (AMD EPYC).", "r²SCAN+rVV10 single point on a slab in our DFT code, with a search for lower electronic states, 2 runs (64 to 69 atoms): 62 to 142 s each on 16 vCPUs (AMD EPYC).", "optB88-vdW single point on a slab in our DFT code, with a search for lower electronic states, 2 runs (64 to 69 atoms): 23 to 34 s each on 16 vCPUs (AMD EPYC).", "RPBE single point on a slab in our DFT code, with a search for lower electronic states, 2 runs (64 to 69 atoms): 15 to 36 s each on 16 vCPUs (AMD EPYC).", "searches for saddles and their ends with a learned potential, and not DFT (69 atoms): 25 s on one shared H100.", "rev-vdW-DF2 force constants of an adsorbate by finite differences in our DFT code (69 atoms): 371 s on 16 vCPUs (AMD EPYC)."]}